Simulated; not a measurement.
{"formula": "Ba2B10O17", "space_group": "P-1", "property": "the gap and the moments in a hybrid functional", "method": {"name": "a hybrid functional, starting from the crystal as relaxed in r²SCAN", "program": "dft", "settings": {"hybrid": "r2SCANh"}, "run_in": "r²SCANh", "as_run": ["The DFT code calculated the crystal as relaxed in r²SCAN, with no atom moved, in r²SCANh, which has 10% exact exchange at every range, with the rest of exchange and correlation from r²SCAN."], "in_general": "Bands and any moments are made self-consistent in the hybrid from the ground state's magnetic order, with atoms held and without spin–orbit coupling. The less a crystal screens, the more exact exchange it needs. In our tests against 125 nonmagnetic solids' measured gaps, HSE06 was mostly nearer where PBE0 gave under 5 eV, which averaged 0.5 too wide. PBE0 was nearer above. Beyond 6.5 eV both fell short. The DFT code gives the levels and the moments, and our own scripts find the band edges among them."}, "notes": ["The DFT code calculated the crystal as relaxed in r²SCAN, with no atom moved, in r²SCANh, which has 10% exact exchange at every range, with the rest of exchange and correlation from r²SCAN."], "structure": {"cell": {"a": 6.732, "b": 9.926, "c": 10.116, "alpha": 76.09, "beta": 82.74, "gamma": 72.88}, "sites": [["Ba", "2i", 0.2279, 0.4775, 0.2097], ["Ba", "2i", 0.2477, 0.0219, 0.278], ["B", "2i", 0.0142, 0.7686, 0.4742], ["B", "2i", 0.1356, 0.2497, 0.9798], ["B", "2i", 0.2164, 0.7069, 0.8839], ["B", "2i", 0.2365, 0.5045, 0.5308], ["B", "2i", 0.247, 0.1071, 0.6979], ["B", "2i", 0.2698, 0.9905, 0.9532], ["B", "2i", 0.2727, 0.7991, 0.6299], ["B", "2i", 0.3008, 0.3894, 0.7828], ["B", "2i", 0.3577, 0.2436, 0.4765], ["B", "2i", 0.5038, 0.729, 0.0108], ["O", "2i", 0.0509, 0.1337, 0.6602], ["O", "2i", 0.0706, 0.6654, 0.9774], ["O", "2i", 0.1343, 0.0976, 0.0087], ["O", "2i", 0.121, 0.6242, 0.4482], ["O", "2i", 0.1603, 0.3117, 0.8327], ["O", "2i", 0.1564, 0.7767, 0.7538], ["O", "2i", 0.1668, 0.2311, 0.4301], ["O", "2i", 0.1674, 0.8293, 0.5153], ["O", "2i", 0.2491, 0.498, 0.6675], ["O", "2i", 0.2949, 0.2629, 0.0552], ["O", "2i", 0.3216, 0.0087, 0.8155], ["O", "2i", 0.3642, 0.8659, 0.0396], ["O", "2i", 0.3462, 0.3953, 0.4693], ["O", "2i", 0.3976, 0.1577, 0.6145], ["O", "2i", 0.4157, 0.6702, 0.9194], ["O", "2i", 0.4742, 0.8022, 0.6258], ["O", "2i", 0.469, 0.374, 0.8519]], "relaxed_in": "r²SCAN", "starting_structure": "a measured one from the Crystallography Open Database"}, "values": {"band_gap_by_r²SCANh_in_eV": 7.36}, "notes_on_the_results": {"notes": ["Band gap (r²SCANh): 7.36 eV, indirect, from the zone-boundary point k = (0.5, 0, 0) to Γ. The least direct gap is 7.45 eV, at Γ. r²SCAN's own gap is 6.47 eV, and its least direct gap is 6.55 eV. Here k is in the reciprocal axes of the conventional cell."]}, "run_times": {"this_calculation": ["r²SCANh single point with band energies (58 atoms, 12 k-points, bands at 7 k-points): 36 s on 32 vCPUs (AMD EPYC)."]}}